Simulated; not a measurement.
{"formula": "Cs4AgAuSb2", "space_group": "C2/m", "property": "Mössbauer parameters", "of": {"nucleus": "197Au"}, "method": {"name": "r²SCAN+rVV10", "program": "dft", "known_error": "Those of linear gold(I) were 11 to 38% too small, and those of square-planar gold(III) up to 1.9 mm/s off, most of all where the measured one is near zero."}, "notes": ["Spin–orbit coupling is left out, which can move the gradients at and beside Au and Sb. In our tests it moved some heavy elements' by next to nothing, and Bi's in Bi₂Se₃ by over half.", "The line was fitted to shifts from −1.47 to +2.45 mm/s, so one outside that range may be further off.", "The remaining notes are on the crystal's structure and ground state.", "The gap in r²SCAN+rVV10 is typically 20 to 30% too narrow, by our tests."], "structure": {"cell": {"a": 8.208, "b": 11.53, "c": 6.857, "beta": 89.72}, "sites": [["Cs", "8j", 0.1644, 0.3318, 0.2533], ["Ag", "2a", 0, 0, 0], ["Au", "2c", 0, 0, 0.5], ["Sb", "4i", 0.2493, 0, 0.2505]], "relaxed_in": "r²SCAN+rVV10", "starting_structure": "a calculated one from the Open Quantum Materials Database"}, "values": {"sites": {"Au": {"isomer_shift_mm_per_s": null, "quadrupole_splitting_mm_per_s": -5.27, "Vzz_1e21_V_per_m2": -49.6, "asymmetry": 0.08, "Vzz_axis": "towards a neighbouring Sb"}}}, "ground_state": {"method": "r²SCAN+rVV10", "program": "dft", "energy_above_hull_meV_per_atom": 1, "magnetic_order": "none"}, "notes_on_the_results": {"notes": ["The parameters are for atoms at rest. Velocities are for the γ ray of 77.3 keV. The splitting has the sign of eQVzz, for the ground level's tabulated quadrupole moment Q of +547 mb (Stone, IAEA, INDC(NDS)-0833, 2021).", "At Au the isomer shift comes out as +3.80 mm/s.", "By Löwdin's projections in the DFT code, Au's d orbitals hold 9.72 electrons, and dxy + dx²−y² − (dxz + dyz)/2 − dz² is +0.13, with z along the axis of Vzz. These counts move charge from anions to cations, so they compare only between sites with like neighbours, and to about 0.03 electron. A positive imbalance makes Vzz more positive, but uneven p orbitals, which aren't counted, often outweigh it.", "The isomer shift is against a source in Pt, from the density at the nucleus by a straight line that is fitted to the measured shifts of 12 sites. It misses those by nearly a fifth of their range, so the shift isn't given as a value."]}, "run_times": {"this_property": ["r²SCAN+rVV10 single point with electric field gradients (8 atoms, 144 k-points): 27 s on 4 vCPUs (Intel Xeon).", "r²SCAN+rVV10 single point (8 atoms, 144 k-points): 58 s on 4 vCPUs (Intel Xeon).", "Together these used 5.7 vCPU-minutes."]}}